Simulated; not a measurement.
{"formula": "K2Ag4S3", "space_group": "C2/m", "property": "Seebeck coefficient against doping and temperature", "of": {"carriers": "electrons"}, "method": {"name": "Boltzmann equation at a constant relaxation time, on HSE06's bands with spin–orbit coupling, as our own script fitted them to its levels and r²SCAN's", "program": "The DFT code and BoltzTraP2 26.3.1", "known_error": "In our tests on 16 doped crystals with gaps under 1 eV in r²SCAN, it missed 66 measured coefficients by 20 μV/K in the median, and nine in ten by under 70. Our checks add no k-points between the lines that a note describes, so a value can occasionally be off by several times what they show, above all where many bands cross near an edge, as in a supercell."}, "notes": ["Each mass is that of one parabolic band with as many electrons and the same conductivity or Seebeck coefficient. Those are of the electrons alone, and count the undoped crystal's own among them.", "The values without an axis are for grains of all orientations side by side. In so low a symmetry the axes are the conductivity's principal ones, which are found anew at each doping and temperature.", "While one sign of carrier conducts, the coefficient depends on how the relaxation time changes with energy, and not on its length. The second set of values has scattering in proportion to the density of states, which in doped crystals missed measurements by more, nearly always falling short, and sometimes had the wrong sign.", "The highest power factor is sought among the dopings of 10¹⁷ to 10²¹ per cm³ that give the coefficient the carriers' own sign, and leave the Fermi level within 0.5 eV of the gap.", "Doping only moves the Fermi level in the static crystal's bands, which is crude at 10²¹ per cm³. Phonon drag and polarons are left out, and whether the crystal can be so doped or so heated isn't calculated.", "The remaining notes are on the crystal's structure and ground state.", "r²SCAN puts Cu's and Ag's filled d levels too high, so such a compound's gap is typically 0.6 to 1.1 eV too narrow, and can close."], "caution": "Some of these results are doubtful; see the notes after them.", "values": {"net_doping_per_cm3": [1e+18, 1e+19, 1e+20, 1e+21], "seebeck_coefficient_microvolt_per_K": {"300 K": [-360, -175, -54, null], "600 K": [-456, -263, -104, null], "900 K": [-454, -320, -145, -30]}, "seebeck_coefficient_with_scattering_by_density_of_states_microvolt_per_K": {"300 K": [-307, -126, -16, null], "600 K": [-393, -201, -43, null], "900 K": [-426, -250, -74, 17]}, "seebeck_coefficient_by_axis_microvolt_per_K": {"best conducting": {"300 K": [-356, -171, -59, null], "600 K": [-451, -259, -112, null], "900 K": [-388, -319, -151, -57]}, "second": {"300 K": [-364, -179, -51, null], "600 K": [-463, -270, -103, null], "900 K": [-501, -327, -151, -23]}, "third": {"300 K": [-360, -176, -51, null], "600 K": [-453, -259, -95, null], "900 K": [-493, -308, -126, 58]}}, "conductivity_over_relaxation_time_1e18_per_ohm_m_s": {"300 K": [0.074, 0.71, 5.5, null], "600 K": [0.064, 0.62, 5.0, null], "900 K": [0.058, 0.52, 4.3, 17]}, "conductivity_over_relaxation_time_by_axis_1e18_per_ohm_m_s": {"best conducting": {"300 K": [0.089, 0.84, 6.2, null], "600 K": [0.073, 0.71, 5.8, null], "900 K": [0.07, 0.59, 5.1, 25]}, "second": {"300 K": [0.077, 0.75, 6.0, null], "600 K": [0.069, 0.67, 5.5, null], "900 K": [0.063, 0.58, 4.9, 20]}, "third": {"300 K": [0.057, 0.55, 4.2, null], "600 K": [0.049, 0.47, 3.7, null], "900 K": [0.042, 0.38, 3.1, 5.6]}}, "undoped_seebeck_coefficient_microvolt_per_K": {"600 K": -52, "900 K": -10}, "undoped_seebeck_coefficient_with_scattering_by_density_of_states_microvolt_per_K": {"600 K": -522, "900 K": -327}, "undoped_seebeck_coefficient_by_axis_microvolt_per_K": {"best conducting": {"600 K": 310, "900 K": 264}, "second": {"600 K": -470, "900 K": -348}, "third": {"600 K": -722, "900 K": -533}}, "undoped_conductivity_over_relaxation_time_1e18_per_ohm_m_s": {"600 K": 0.0008, "900 K": 0.023}, "undoped_conductivity_over_relaxation_time_by_axis_1e18_per_ohm_m_s": {"best conducting": {"600 K": 0.0014, "900 K": 0.042}, "second": {"600 K": 0.00061, "900 K": 0.018}, "third": {"600 K": 0.00038, "900 K": 0.01}}, "undoped_carriers_of_each_sign_per_cm3": {"600 K": 7000000000000000.0, "900 K": 2.4e+17}, "fermi_level_above_the_conduction_band_bottom_eV": {"300 K": [-0.04, 0.03, 0.18, null], "600 K": [-0.15, -0.02, 0.16, null], "900 K": [-0.27, -0.1, 0.13, 0.5]}, "conductivity_mass_in_electron_masses": {"300 K": [0.38, 0.4, 0.51, null], "600 K": [0.44, 0.46, 0.56, null], "900 K": [0.53, 0.54, 0.65, 1.7]}, "seebeck_mass_in_electron_masses": {"300 K": [0.35, 0.36, 0.4, null], "600 K": [0.37, 0.38, 0.41, null], "900 K": [0.4, 0.4, 0.42, 0.34]}, "highest_power_factor_over_relaxation_time_1e10_W_per_m_K2_s": {"300 K": 2.3, "600 K": 5.8, "900 K": 9.2}, "doping_at_that_power_factor_per_cm3": {"300 K": 2e+19, "600 K": 5e+19, "900 K": 8e+19}, "seebeck_coefficient_at_that_power_factor_microvolt_per_K": {"300 K": -136, "600 K": -144, "900 K": -158}, "gap_of_these_bands_eV": 0.88}, "structure": {"cell": {"a": 17.573, "b": 4.265, "c": 11.586, "beta": 108.25}, "sites": [["K", "4i", 0.1679, 0, 0.3404], ["K", "4i", 0.3134, 0, 0.1587], ["Ag", "4i", 0.092, 0, 0.0111], ["Ag", "4i", 0.0888, 0, 0.5848], ["Ag", "4i", 0.4777, 0, 0.8677], ["Ag", "4i", 0.4868, 0, 0.6223], ["S", "4i", 0.0332, 0, 0.7753], ["S", "4i", 0.3378, 0, 0.886], ["S", "4i", 0.354, 0, 0.4595]], "relaxed_in": "r²SCAN", "starting_structure": "a measured one from the Crystallography Open Database"}, "ground_state": {"method": "r²SCAN", "program": "dft", "energy_above_hull_meV_per_atom": 0, "magnetic_order": "none"}, "notes_on_the_results": {"notes": ["The bands are r²SCAN's, corrected by a fit to HSE06's own levels at 36 k-points. Near the edges the fit misses a point that is left out of it by about 4 meV, on average.", "The bands have a gap of 0.88 eV, against a gap of 0.37 eV in r²SCAN with spin–orbit coupling. HSE06 was made self-consistent on a thin k-mesh, which can widen a narrow gap by about 0.05 eV.", "Within 0.3 eV of their bottom, the conduction bands have minima at Γ (one valley).", "The sums count the calculated bands' states within 1.2 eV of the band edges, with BoltzTraP2's limit on the Fermi function's argument (fd._FD_XMAX) set to 60. For the second set, our script finds the mean squared velocity at each energy in bins of 0.005 meV, on up to eight randomly shifted k-meshes.", "BoltzTraP2 interpolated the bands from 396 k-points that symmetry leaves distinct, and misses further points near the edges by about 1 meV. The crystal's lattice planes lie up to 11.0 Å apart, so each k-point near a band edge was put on a line of 12 across the zone, at right angles to those planes. As a check, the sums were repeated with lines of half as many, and with a Fourier series that is smoother from one line to the next, each time with other random shifts. That changes the given tables of Seebeck coefficients and conductivities by 1% or less, with a coefficient's size taken as at least 86 μV/K and at most 500.", "The undoped crystal's own electrons and holes change the coefficient by 10 μV/K or more up to 10¹⁸ per cm³ at 900 K, and the second set's often at heavier doping and lower temperature too. Those values hang on the gap, and on giving electrons and holes the same relaxation time.", "The undoped values hang on the gap, and the coefficient above all on the assumption that electrons and holes have the same relaxation time. At 600 K they hold only for a perfect crystal, since a real one's defects can outnumber so few carriers. At 300 K so few carriers cross the gap that they aren't given.", "A null Seebeck coefficient at one doping is where the Fermi level would lie over 0.5 eV beyond the gap, which wasn't calculated."]}, "run_times": {"this_property": ["r²SCAN+SOC single point with band energies, 6 runs (18 atoms, 60 k-points): from 34 s (bands at 6 k-points) to 1.7 min (bands at 71 k-points) on 16 vCPUs (Intel Xeon), summing to 6.2 min.", "Gaussian-process model of a hybrid's correction to the bands, 3 runs: 2 to 3 s each on 4 vCPUs (Intel Xeon), summing to 7 s.", "HSE06+SOC single point with band energies, 4 runs (18 atoms, 10 k-points, light settings): from 87 s to 2.0 min (both of those: bands at 6 k-points) on 32 vCPUs (Intel Xeon), summing to 7.3 min.", "r²SCAN+SOC single point with band energies, 3 runs (18 atoms, 60 k-points): from 56 s (bands at 55 k-points) to 2.1 min (bands at 56 k-points) on 16 vCPUs (Intel Xeon), summing to 5.0 min.", "BoltzTraP2, band interpolation and Boltzmann transport, 3 runs (18 atoms, 10 bands): from 7 s to 8 s (both of those: 396 irreducible k-points) on 4 vCPUs (AMD EPYC), summing to 23 s.", "BoltzTraP2, band interpolation and search for valleys (18 atoms, 10 bands, 236 irreducible k-points): 3 s on 4 vCPUs (AMD EPYC).", "Together these used 6.9 vCPU-hours."]}}